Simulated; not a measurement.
{"formula": "Mg5Pd10Si16", "space_group": "F-43m", "property": "Seebeck coefficient against doping and temperature", "of": {"carriers": "holes"}, "method": {"name": "Boltzmann equation at a constant relaxation time, on HSE06's bands with spin–orbit coupling, as our own script fitted them to its levels and r²SCAN's", "program": "The DFT code and BoltzTraP2 26.3.1", "known_error": "In our tests on five undoped semimetals at 300 K, it had the wrong sign in two, and missed the measured coefficients by 8 to 79 μV/K, while it gave another, Fe₂VAl, a false gap of about 1 eV. In later tests with the DFT code on ScAs and WSi₂, whose bands overlap by over 1 eV, it had the right signs, and missed their small coefficients by up to 7 μV/K. Our only test on a doped crystal whose bands overlap by over 0.1 eV in r²SCAN was Cu₃SbSe₄, which is really a semiconductor, and there it missed measured coefficients by up to 370 μV/K."}, "notes": ["BoltzTraP2 interpolated the bands from 514 k-points that symmetry leaves distinct, and misses further points near the edges by about 2 meV.", "Each mass is that of one parabolic band with as many holes and the same conductivity or Seebeck coefficient. Those are of the holes alone, and count the undoped crystal's own among them.", "While one sign of carrier conducts, the coefficient depends on how the relaxation time changes with energy, and not on its length. The second set of values has scattering in proportion to the density of states, which in doped crystals missed measurements by more, nearly always falling short, and sometimes had the wrong sign. Among undoped semimetals it had the measured sign in CoSi, NbP, NbAs, TaAs and ScAs, but on r²SCAN's bands not in Fe₂VAl.", "Doping only moves the Fermi level in the static crystal's bands, which is crude at 10²¹ per cm³. Phonon drag and polarons are left out, and whether the crystal can be so doped or so heated isn't calculated."], "caution": "Some of these results are doubtful; see the notes after them.", "structure": {"cell": {"a": 12.579}, "sites": [["Mg", "4a", 0, 0, 0], ["Mg", "16e", 0.3464, 0.3464, 0.3464], ["Pd", "16e", 0.1271, 0.1271, 0.1271], ["Pd", "24f", 0.2637, 0, 0], ["Si", "16e", 0.5717, 0.5717, 0.5717], ["Si", "48h", 0.1838, 0.1838, 0.955]], "relaxed_in": "r²SCAN", "starting_structure": "a measured one from the Crystallography Open Database"}, "values": {"net_doping_per_cm3": [1e+18, 1e+19, 1e+20, 1e+21], "seebeck_coefficient_microvolt_per_K": {"300 K": [-77, -77, -76, 50], "600 K": [-59, -58, -56, 4], "900 K": [-47, -47, -45, -23]}, "seebeck_coefficient_with_scattering_by_density_of_states_microvolt_per_K": {"300 K": [-18, -17, -11, -10], "600 K": [-30, -30, -26, 21], "900 K": [-6, -6, -2, 42]}, "conductivity_over_relaxation_time_1e18_per_ohm_m_s": {"300 K": [40, 39, 36, 32], "600 K": [46, 46, 44, 38], "900 K": [51, 50, 50, 44]}, "undoped_seebeck_coefficient_microvolt_per_K": {"300 K": -77, "600 K": -59, "900 K": -47}, "undoped_seebeck_coefficient_with_scattering_by_density_of_states_microvolt_per_K": {"300 K": -18, "600 K": -30, "900 K": -6}, "undoped_conductivity_over_relaxation_time_1e18_per_ohm_m_s": {"300 K": 40, "600 K": 46, "900 K": 51}, "undoped_carriers_of_each_sign_per_cm3": {"300 K": 3.7e+20, "600 K": 5.3e+20, "900 K": 7.3e+20}, "fermi_level_below_the_valence_band_top_eV": {"300 K": [0.37, 0.37, 0.37, 0.47], "600 K": [0.38, 0.38, 0.38, 0.46], "900 K": [0.38, 0.38, 0.39, 0.47]}, "conductivity_mass_in_electron_masses": {"300 K": [0.68, 0.68, 0.7, 0.91], "600 K": [0.8, 0.81, 0.83, 1.0], "900 K": [0.97, 0.98, 0.99, 1.2]}, "seebeck_mass_in_electron_masses": {"300 K": [0.49, 0.5, 0.56, 2.1], "600 K": [0.89, 0.9, 0.94, 1.3], "900 K": [0.88, 0.89, 0.9, 0.9]}, "highest_power_factor_over_relaxation_time_1e10_W_per_m_K2_s": {"300 K": 8.0, "600 K": 0.05}, "doping_at_that_power_factor_per_cm3": {"300 K": 1e+21, "600 K": 1e+21}, "seebeck_coefficient_at_that_power_factor_microvolt_per_K": {"300 K": 50, "600 K": 4}, "overlap_of_these_bands_eV": 0.4}, "ground_state": {"method": "r²SCAN", "program": "dft", "energy_above_hull_meV_per_atom": 3, "magnetic_order": "none"}, "notes_on_the_results": {"notes": ["The bands are r²SCAN's, corrected by a fit to HSE06's own levels at 33 k-points. Near the edges the fit misses a point that is left out of it by about 6 meV, on average.", "The bands have an overlap of 0.40 eV, against an overlap of 0.36 eV in r²SCAN with spin–orbit coupling. A narrow gap or an overlap can change much with the method, and these results with it. HSE06 was made self-consistent on a thin k-mesh, which can widen a narrow gap by about 0.05 eV.", "Within 0.3 eV of their top, the valence bands have maxima at Γ (one valley).", "If the real crystal has a gap, even HSE06 may leave it too narrow or closed, since the structure was relaxed without one, which can move the bonds that set it.", "The undoped crystal's own electrons and holes change the coefficient by 10 μV/K or more up to 10²¹ per cm³ at 300 K, up to 10²¹ at 600 K and up to 10²¹ at 900 K, and the second set's often at heavier doping and lower temperature too. Those values, of which some even have their sign reversed, hang on the overlap, and on giving electrons and holes the same relaxation time.", "The undoped values hang on the overlap, and the coefficient above all on the assumption that electrons and holes have the same relaxation time.", "The highest power factor is sought among the dopings of 10¹⁷ to 10²¹ per cm³ that give the coefficient the carriers' own sign, and leave the Fermi level within 0.5 eV of the overlap. At 300 and 600 K it is still rising at one of those limits. At 900 K there is no such doping. At 300 and 600 K its coefficient is under 100 μV/K in size, so the carriers' own conduction of heat would leave a poor thermoelectric."]}, "run_times": {"this_property": ["r²SCAN+SOC single point with band energies, 16 runs (31 atoms, 5×5×5 k-mesh): from 35 s (bands at 10 k-points) to 5.2 min (bands at 52 k-points) on 16 vCPUs, summing to 40 min.", "Gaussian-process model of a hybrid's correction to the bands, 3 runs: 6 s each on 4 vCPUs, summing to 18 s.", "HSE06+SOC single point with band energies, 5 runs (31 atoms, 2×2×2 k-mesh, bands at 6 k-points, light settings): 3.1 to 5.3 min each on 32 vCPUs, summing to 22 min.", "BoltzTraP2, band interpolation and Boltzmann transport (31 atoms, 28 bands, 514 irreducible k-points): 9 s on 4 vCPUs (Intel Xeon).", "BoltzTraP2, band interpolation and search for valleys (31 atoms, 28 bands, 514 irreducible k-points): 6 s on 4 vCPUs (Intel Xeon).", "Together these used 23 vCPU-hours."]}}